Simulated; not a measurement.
{"formula": "Sc4GaBiN", "space_group": "Cmcm", "property": "electric field gradients and quadrupole couplings", "method": {"name": "r²SCAN", "program": "dft", "known_error": "In our tests on 74 crystals, none a known magnet or with a U, 83 quadrupole couplings lay typically 10% from the measured ones, but small ones can be far off, and in four salts with nearly degenerate d orbitals Fe's Mössbauer splittings were mostly 1.6 to 3 times too large."}, "notes": ["The gradients are for atoms at rest. Vzz is the tensor's principal value of largest size. A coupling is the size of eQVzz/h, for the isotope's tabulated quadrupole moment Q (Stone, IAEA, INDC(NDS)-0833, 2021, and for Bi arXiv:2503.19488). A site's number counts its element's sites in the structure's order. The gradients are calculated with harder PAW data than usual, which can change the gradients at elements other than Bi by about a tenth.", "Spin–orbit coupling is left out, which can move the gradients at and beside Bi. In our tests it moved some heavy elements' by next to nothing, and Bi's in Bi₂Se₃ by over half.", "The gradients are those of the magnetic state, whose order, uneven filling of the orbitals or slight distortion can give a site a gradient or an asymmetry that the structure's symmetry forbids. Where it makes a site's atoms differ, the largest is given. An NQR line leaves out the hyperfine field of that order, which would split it."], "caution": "Some of these results are doubtful; see the notes after them.", "values": {"sites": {"Sc1": {"Vzz_1e21_V_per_m2": -3.86, "asymmetry": 0.43, "isotope": "45Sc", "quadrupole_coupling_size_MHz": 20.5, "highest_NQR_line_MHz": 4.32}, "Sc2": {"Vzz_1e21_V_per_m2": -3.3, "asymmetry": 0.6, "isotope": "45Sc", "quadrupole_coupling_size_MHz": 17.5, "highest_NQR_line_MHz": 3.62}, "Sc3": {"Vzz_1e21_V_per_m2": -8.92, "asymmetry": 0.47, "isotope": "45Sc", "quadrupole_coupling_size_MHz": 47.4, "highest_NQR_line_MHz": 9.93}, "Ga": {"Vzz_1e21_V_per_m2": -1.78, "asymmetry": 0.13, "isotope": "69Ga", "quadrupole_coupling_size_MHz": 7.37, "highest_NQR_line_MHz": 3.7}, "Bi": {"Vzz_1e21_V_per_m2": -9.39, "asymmetry": 0.46, "Vzz_axis": "along b (towards a neighbouring Sc)", "isotope": "209Bi", "quadrupole_coupling_size_MHz": 95.8, "highest_NQR_line_MHz": 15.7}, "N": {"Vzz_1e21_V_per_m2": 2.11, "asymmetry": 0.02, "isotope": "14N", "quadrupole_coupling_size_MHz": 1.04, "highest_NQR_line_MHz": 0.787}}}, "structure": {"cell": {"a": 6.133, "b": 14.78, "c": 6.146}, "sites": [["Sc", "4c", 0, 0.088, 0.25], ["Sc", "4c", 0, 0.4004, 0.25], ["Sc", "8d", 0.25, 0.25, 0], ["Ga", "4c", 0, 0.8876, 0.25], ["Bi", "4c", 0, 0.6009, 0.25], ["N", "4c", 0, 0.2455, 0.25]], "relaxed_in": "r²SCAN", "starting_structure": "a calculated one from the Alexandria database"}, "ground_state": {"method": "r²SCAN", "program": "dft", "energy_above_hull_meV_per_atom": 93, "magnetic_order": "ferromagnetic"}, "notes_on_the_results": {"notes": ["By Löwdin's projections, Bi's p orbital along the axis of Vzz holds 1.36 electrons, and the two across it 1.32 each on average. These counts move charge from anions to cations, so they compare only between sites with like neighbours, and to about 0.03 electron. In our tests an imbalance of under 0.2 electron followed the gradient poorly.", "At Sc1, Sc2, Sc3, Ga and N, a coarser mesh of k-points may change the gradient by up to a quarter, or by 0.04 × 10²¹ V/m² where it is small.", "The remaining notes are on the crystal's structure and ground state.", "DFT often gives a metal weak moments that the real one lacks, so this one's may not be real."]}, "run_times": {"this_property": ["r²SCAN single point with electric field gradients, 2 runs (14 atoms, spin-polarised, 800 eV cutoff): 2.8 min (320 k-points) and 4.8 min (864 k-points) on 16 vCPUs (Intel Xeon).", "r²SCAN single point (14 atoms, 320 k-points, spin-polarised): 42 s on 16 vCPUs (AMD EPYC).", "Together these used 2.2 vCPU-hours."]}}